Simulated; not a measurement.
{"material": "amorphous Si₀.₉Be₀.₁O₁.₉ on 4H-SiC", "family": "amorphous insulators on GaN and silicon carbide", "design": {"channel": "4H-SiC", "host": "Si", "guest": "Be", "share": 0.1, "nitrogen": 0}, "what": "one periodic stack of amorphous Si₀.₉Be₀.₁O₁.₉ and 4H-SiC(0001), with two interfaces", "formula": "Be4C120H24O84Si154", "method": "Quenched from the melt with the learned potential PET-MAD, and partly relaxed in r²SCAN with the channel's inner planes held. The barriers use this stack's line-up, HSE06 edges for the channel, and dielectric-dependent PBE0 edges for the vibrating glass. The channel is two mirrored halves, whose backs are capped with hydrogen and face each other across a gap.", "check_against_measurements": {"summary": "Barriers for holes were compared with 18 photoemission values from three groups, mostly of simple oxides on GaN. A change of insulator within one group's values was 0.63 eV off, against 1.03 eV for predicting no change, but among the metal oxides alone it was hardly better than predicting no change. Barriers for electrons failed the same check (1.6 eV off, no better than no change), and oxynitrides, the interface's own dipole and the other properties are unchecked.", "properties": {"barrier for holes": {"bar": "missed, with an error in a change of 0.63 eV, where 0.5 was allowed and predicting no change gives 1.03", "least_change_taken_as_resolved": "0.65 eV"}}, "failed": {"barrier for electrons": "an error in a change of 1.63 eV, against a bar of 0.50 and 1.60 for predicting no change"}}, "known_limit": "Against 12 measured cases on GaN and SiC, ten of this method's conduction edges were within about 0.8 eV, as often high as low. MgO's was about 3 eV too low, and that of an oxide of Al and Ti 1.5 eV too high. So a change in the barrier for electrons between insulators was no better than predicting none.", "caveats": ["By our own rule, a cell is partly crystallised if its cations' strongest Bragg peak is over half a perfect crystal's. Glassy ones have 0.15 to 0.4 of it, and some lie between.", "The hybrid's gaps of these glasses can miss those of real films by about 2 eV either way. Silica's is 9.9 eV against a measured 8.9 (Afanas'ev and Stesmans, 2000), and MgO's barriers on GaN are 2.3 eV for holes and 0.1 for electrons, against a measured 1.2 and 2.8 (Supardan and colleagues, 2019)."], "against_photoemission": "This very pair wasn't compared. In the check's SiO₂ on 4H-SiC, the insulator's conduction edge over the channel's valence edge is 0.13 eV above one group's measured value, and the barrier for holes is 0.88 eV above one group's measured value. This design may miss by another amount.", "quench_ps": 13.8, "partly_crystallised": false, "strongest_bragg_peak_of_the_cations": 0.267, "barriers_ev": {"electrons": 3.265, "holes": 3.111}, "r2scan_gap_at_one_k_point_ev": 3.064, "largest_force_left_ev_angstrom": 0.066, "structure_from_learned_potential": {"lattice_angstrom": [[9.228, 5.328, 0.0], [-9.228, 5.328, 0.0], [0.0, 0.0, 45.881]], "sites_fractional": [["Si", 0.0008, 0.5021, 0.598], ["Si", 0.1659, 0.8333, 0.5972], ["Si", 0.9973, 0.0018, 0.5986], ["Si", 0.1716, 0.3335, 0.597], ["Si", 0.3369, 0.6675, 0.5966], ["Si", 0.3309, 0.1701, 0.5978], ["Si", 0.498, 0.5003, 0.5948], ["Si", 0.6646, 0.8304, 0.595], ["Si", 0.5024, 0.9983, 0.5975], ["Si", 0.6675, 0.3393, 0.598], ["Si", 0.8362, 0.6678, 0.5963], ["Si", 0.8271, 0.1643, 0.599], ["C", 0.1687, 0.667, 0.584], ["C", 0.3341, 0.0018, 0.5856], ["C", 0.1636, 0.164, 0.5833], ["C", 0.3334, 0.5011, 0.582], ["C", 0.4999, 0.8333, 0.5821], ["C", 0.4992, 0.3342, 0.5836], ["C", 0.6678, 0.6643, 0.5829], ["C", 0.8315, 0.0004, 0.5842], ["C", 0.6654, 0.1701, 0.5842], ["C", 0.8348, 0.5006, 0.5832], ["C", 0.0006, 0.837, 0.5836], ["C", 0.9994, 0.3323, 0.5862], ["Si", 0.167, 0.6665, 0.5426], ["Si", 0.3334, 0.0004, 0.5431], ["Si", 0.1658, 0.1656, 0.5424], ["Si", 0.3332, 0.5002, 0.5417], ["Si", 0.4997, 0.8334, 0.5418], ["Si", 0.4999, 0.3334, 0.5423], ["Si", 0.6668, 0.6658, 0.5418], ["Si", 0.8334, 0.0006, 0.5426], ["Si", 0.6666, 0.1675, 0.5428], ["Si", 0.8335, 0.4998, 0.5423], ["Si", 0.0003, 0.8345, 0.5425], ["Si", 0.9996, 0.3331, 0.5434], ["C", 0.1667, 0.5, 0.5288], ["C", 0.3333, 0.8333, 0.5288], ["C", 0.1667, 1.0, 0.5288], ["C", 0.3333, 0.3333, 0.5288], ["C", 0.5, 0.6667, 0.5288], ["C", 0.5, 0.1667, 0.5288], ["C", 0.6667, 0.5, 0.5288], ["C", 0.8333, 0.8333, 0.5288], ["C", 0.6667, 1.0, 0.5288], ["C", 0.8333, 0.3333, 0.5288], ["C", 0.0, 0.6667, 0.5288], ["C", 0.0, 0.1667, 0.5288], ["Si", 0.1667, 0.5, 0.4875], ["Si", 0.3333, 0.8333, 0.4875], ["Si", 0.1667, 1.0, 0.4875], ["Si", 0.3333, 0.3333, 0.4875], ["Si", 0.5, 0.6667, 0.4875], ["Si", 0.5, 0.1667, 0.4875], ["Si", 0.6667, 0.5, 0.4875], ["Si", 0.8333, 0.8333, 0.4875], ["Si", 0.6667, 1.0, 0.4875], ["Si", 0.8333, 0.3333, 0.4875], ["Si", 0.0, 0.6667, 0.4875], ["Si", 0.0, 0.1667, 0.4875], ["C", 0.1667, 0.6667, 0.4738], ["C", 0.3333, 0.0, 0.4738], ["C", 0.1667, 0.1667, 0.4738], ["C", 0.3333, 0.5, 0.4738], ["C", 0.5, 0.8333, 0.4738], ["C", 0.5, 0.3333, 0.4738], ["C", 0.6667, 0.6667, 0.4738], ["C", 0.8333, 0.0, 0.4738], ["C", 0.6667, 0.1667, 0.4738], ["C", 0.8333, 0.5, 0.4738], ["C", 0.0, 0.8333, 0.4738], ["C", 0.0, 0.3333, 0.4738], ["Si", 0.1667, 0.6667, 0.4326], ["Si", 0.3333, 0.0, 0.4326], ["Si", 0.1667, 0.1667, 0.4326], ["Si", 0.3333, 0.5, 0.4326], ["Si", 0.5, 0.8333, 0.4326], ["Si", 0.5, 0.3333, 0.4326], ["Si", 0.6667, 0.6667, 0.4326], ["Si", 0.8333, 0.0, 0.4326], ["Si", 0.6667, 0.1667, 0.4326], ["Si", 0.8333, 0.5, 0.4326], ["Si", 0.0, 0.8333, 0.4326], ["Si", 0.0, 0.3333, 0.4326], ["C", 1.0, 0.5, 0.419], ["C", 0.1667, 0.8333, 0.419], ["C", 0.0, 0.0, 0.419], ["C", 0.1667, 0.3333, 0.419], ["C", 0.3333, 0.6667, 0.419], ["C", 0.3333, 0.1667, 0.419], ["C", 0.5, 0.5, 0.419], ["C", 0.6667, 0.8333, 0.419], ["C", 0.5, 1.0, 0.419], ["C", 0.6667, 0.3333, 0.419], ["C", 0.8333, 0.6667, 0.419], ["C", 0.8333, 0.1667, 0.419], ["Si", 1.0, 0.5, 0.3778], ["Si", 0.1667, 0.8333, 0.3778], ["Si", 0.0, 0.0, 0.3778], ["Si", 0.1667, 0.3333, 0.3778], ["Si", 0.3333, 0.6667, 0.3778], ["Si", 0.3333, 0.1667, 0.3778], ["Si", 0.5, 0.5, 0.3778], ["Si", 0.6667, 0.8333, 0.3778], ["Si", 0.5, 1.0, 0.3778], ["Si", 0.6667, 0.3333, 0.3778], ["Si", 0.8333, 0.6667, 0.3778], ["Si", 0.8333, 0.1667, 0.3778], ["C", 0.1667, 0.6667, 0.364], ["C", 0.3333, 0.0, 0.364], ["C", 0.1667, 0.1667, 0.364], ["C", 0.3333, 0.5, 0.364], ["C", 0.5, 0.8333, 0.364], ["C", 0.5, 0.3333, 0.364], ["C", 0.6667, 0.6667, 0.364], ["C", 0.8333, 0.0, 0.364], ["C", 0.6667, 0.1667, 0.364], ["C", 0.8333, 0.5, 0.364], ["C", 0.0, 0.8333, 0.364], ["C", 0.0, 0.3333, 0.364], ["H", 0.1667, 0.6667, 0.3407], ["H", 0.3333, 0.0, 0.3407], ["H", 0.1667, 0.1667, 0.3407], ["H", 0.3333, 0.5, 0.3407], ["H", 0.5, 0.8333, 0.3407], ["H", 0.5, 0.3333, 0.3407], ["H", 0.6667, 0.6667, 0.3407], ["H", 0.8333, 0.0, 0.3407], ["H", 0.6667, 0.1667, 0.3407], ["H", 0.8333, 0.5, 0.3407], ["H", 0.0, 0.8333, 0.3407], ["H", 0.0, 0.3333, 0.3407], ["Si", 0.0038, 0.5068, 0.0027], ["Si", 0.1677, 0.8381, 0.0021], ["Si", 0.9955, 0.0009, 0.0018], ["Si", 0.1693, 0.3353, 0.9998], ["Si", 0.3394, 0.6812, 0.9967], ["Si", 0.3261, 0.1624, 0.999], ["Si", 0.5125, 0.5154, 0.9978], ["Si", 0.6661, 0.8383, 0.0012], ["Si", 0.5005, 0.9989, 0.9996], ["Si", 0.6592, 0.3338, 0.9994], ["Si", 0.8379, 0.6703, 0.0009], ["Si", 0.8353, 0.1807, 0.9988], ["C", 0.1703, 0.6718, 0.0137], ["C", 0.3358, 0.0038, 0.0142], ["C", 0.1653, 0.168, 0.014], ["C", 0.3382, 0.5086, 0.0103], ["C", 0.5007, 0.8358, 0.0147], ["C", 0.4947, 0.337, 0.0117], ["C", 0.6736, 0.6744, 0.0144], ["C", 0.8317, 0.0096, 0.013], ["C", 0.6658, 0.1707, 0.0127], ["C", 0.8313, 0.4993, 0.0138], ["C", 0.0004, 0.8364, 0.015], ["C", 0.0039, 0.3391, 0.0137], ["Si", 0.1682, 0.6677, 0.055], ["Si", 0.3341, 0.001, 0.055], ["Si", 0.1669, 0.167, 0.055], ["Si", 0.3348, 0.5023, 0.0535], ["Si", 0.4995, 0.8332, 0.0551], ["Si", 0.4986, 0.334, 0.0541], ["Si", 0.6676, 0.6677, 0.0551], ["Si", 0.8326, 0.0021, 0.0547], ["Si", 0.6665, 0.1671, 0.0544], ["Si", 0.8324, 0.4994, 0.0551], ["Si", 0.9999, 0.8337, 0.0556], ["Si", 0.0005, 0.3338, 0.0551], ["C", 0.1667, 0.5, 0.0685], ["C", 0.3333, 0.8333, 0.0685], ["C", 0.1667, 1.0, 0.0685], ["C", 0.3333, 0.3333, 0.0685], ["C", 0.5, 0.6667, 0.0685], ["C", 0.5, 0.1667, 0.0685], ["C", 0.6667, 0.5, 0.0685], ["C", 0.8333, 0.8333, 0.0685], ["C", 0.6667, 1.0, 0.0685], ["C", 0.8333, 0.3333, 0.0685], ["C", 0.0, 0.6667, 0.0685], ["C", 0.0, 0.1667, 0.0685], ["Si", 0.1667, 0.5, 0.1098], ["Si", 0.3333, 0.8333, 0.1098], ["Si", 0.1667, 1.0, 0.1098], ["Si", 0.3333, 0.3333, 0.1098], ["Si", 0.5, 0.6667, 0.1098], ["Si", 0.5, 0.1667, 0.1098], ["Si", 0.6667, 0.5, 0.1098], ["Si", 0.8333, 0.8333, 0.1098], ["Si", 0.6667, 1.0, 0.1098], ["Si", 0.8333, 0.3333, 0.1098], ["Si", 0.0, 0.6667, 0.1098], ["Si", 0.0, 0.1667, 0.1098], ["C", 0.1667, 0.6667, 0.1235], ["C", 0.3333, 0.0, 0.1235], ["C", 0.1667, 0.1667, 0.1235], ["C", 0.3333, 0.5, 0.1235], ["C", 0.5, 0.8333, 0.1235], ["C", 0.5, 0.3333, 0.1235], ["C", 0.6667, 0.6667, 0.1235], ["C", 0.8333, 0.0, 0.1235], ["C", 0.6667, 0.1667, 0.1235], ["C", 0.8333, 0.5, 0.1235], ["C", 0.0, 0.8333, 0.1235], ["C", 0.0, 0.3333, 0.1235], ["Si", 0.1667, 0.6667, 0.1646], ["Si", 0.3333, 0.0, 0.1646], ["Si", 0.1667, 0.1667, 0.1646], ["Si", 0.3333, 0.5, 0.1646], ["Si", 0.5, 0.8333, 0.1646], ["Si", 0.5, 0.3333, 0.1646], ["Si", 0.6667, 0.6667, 0.1646], ["Si", 0.8333, 0.0, 0.1646], ["Si", 0.6667, 0.1667, 0.1646], ["Si", 0.8333, 0.5, 0.1646], ["Si", 0.0, 0.8333, 0.1646], ["Si", 0.0, 0.3333, 0.1646], ["C", 1.0, 0.5, 0.1782], ["C", 0.1667, 0.8333, 0.1782], ["C", 0.0, 0.0, 0.1782], ["C", 0.1667, 0.3333, 0.1782], ["C", 0.3333, 0.6667, 0.1782], ["C", 0.3333, 0.1667, 0.1782], ["C", 0.5, 0.5, 0.1782], ["C", 0.6667, 0.8333, 0.1782], ["C", 0.5, 1.0, 0.1782], ["C", 0.6667, 0.3333, 0.1782], ["C", 0.8333, 0.6667, 0.1782], ["C", 0.8333, 0.1667, 0.1782], ["Si", 1.0, 0.5, 0.2195], ["Si", 0.1667, 0.8333, 0.2195], ["Si", 0.0, 0.0, 0.2195], ["Si", 0.1667, 0.3333, 0.2195], ["Si", 0.3333, 0.6667, 0.2195], ["Si", 0.3333, 0.1667, 0.2195], ["Si", 0.5, 0.5, 0.2195], ["Si", 0.6667, 0.8333, 0.2195], ["Si", 0.5, 1.0, 0.2195], ["Si", 0.6667, 0.3333, 0.2195], ["Si", 0.8333, 0.6667, 0.2195], ["Si", 0.8333, 0.1667, 0.2195], ["C", 0.1667, 0.6667, 0.2333], ["C", 0.3333, 0.0, 0.2333], ["C", 0.1667, 0.1667, 0.2333], ["C", 0.3333, 0.5, 0.2333], ["C", 0.5, 0.8333, 0.2333], ["C", 0.5, 0.3333, 0.2333], ["C", 0.6667, 0.6667, 0.2333], ["C", 0.8333, 0.0, 0.2333], ["C", 0.6667, 0.1667, 0.2333], ["C", 0.8333, 0.5, 0.2333], ["C", 0.0, 0.8333, 0.2333], ["C", 0.0, 0.3333, 0.2333], ["H", 0.1667, 0.6667, 0.2566], ["H", 0.3333, 0.0, 0.2566], ["H", 0.1667, 0.1667, 0.2566], ["H", 0.3333, 0.5, 0.2566], ["H", 0.5, 0.8333, 0.2566], ["H", 0.5, 0.3333, 0.2566], ["H", 0.6667, 0.6667, 0.2566], ["H", 0.8333, 0.0, 0.2566], ["H", 0.6667, 0.1667, 0.2566], ["H", 0.8333, 0.5, 0.2566], ["H", 0.0, 0.8333, 0.2566], ["H", 0.0, 0.3333, 0.2566], ["O", 0.8007, 0.1471, 0.6342], ["O", 0.3906, 0.7231, 0.7688], ["O", 0.8468, 0.8432, 0.685], ["Si", 0.6273, 0.323, 0.6676], ["O", 0.0908, 0.9321, 0.9225], ["O", 0.8373, 0.4464, 0.9272], ["Si", 0.9994, 0.6713, 0.6458], ["Si", 0.6508, 0.3403, 0.929], ["O", 0.7368, 0.42, 0.6939], ["Si", 0.6547, 0.0597, 0.6555], ["O", 0.1665, 0.134, 0.7686], ["O", 0.8488, 0.6615, 0.9653], ["Si", 0.7767, 0.1093, 0.8556], ["Si", 0.7982, 0.3703, 0.7221], ["O", 0.1647, 0.8396, 0.9667], ["O", 0.6711, 0.2581, 0.7439], ["O", 0.8506, 0.5708, 0.8373], ["Si", 0.6482, 0.7114, 0.9422], ["Si", 0.0464, 0.3641, 0.8216], ["Si", 0.7885, 0.6174, 0.8095], ["O", 0.3345, 0.199, 0.6329], ["O", 0.5299, 0.5858, 0.7651], ["O", 0.6143, 0.0879, 0.8624], ["Be", 0.9126, 0.5846, 0.95], ["O", 0.8933, 0.6512, 0.7816], ["Si", 0.7835, 0.9078, 0.8097], ["O", 0.5657, 0.4063, 0.9122], ["O", 0.1289, 0.3295, 0.7264], ["O", 0.6737, 0.9634, 0.6789], ["O", 0.0259, 0.1262, 0.9205], ["O", 0.1652, 0.7572, 0.7597], ["Si", 0.2275, 0.9776, 0.944], ["O", 0.2844, 0.3884, 0.6791], ["Si", 0.9714, 0.21, 0.7159], ["O", 0.2962, 0.3645, 0.9168], ["O", 0.6481, 0.8002, 0.6299], ["O", 0.2827, 0.7358, 0.9117], ["O", 0.4298, 0.1423, 0.714], ["O", 0.1442, 0.8124, 0.6326], ["O", 0.1894, 0.4022, 0.8406], ["O", 0.3553, 0.8957, 0.8032], ["O", 0.5173, 0.983, 0.6323], ["O", 0.3886, 0.3554, 0.7277], ["O", 0.848, 0.2263, 0.9627], ["O", 0.0448, 0.2922, 0.7899], ["Si", 0.3051, 0.1763, 0.7902], ["Si", 0.9917, 0.6735, 0.7535], ["Si", 0.3535, 0.5346, 0.8478], ["O", 0.4802, 0.3342, 0.6735], ["O", 0.7519, 0.9652, 0.8396], ["O", 0.8056, 0.1077, 0.891], ["Si", 0.6368, 0.0681, 0.8977], ["O", 0.6309, 0.1969, 0.9149], ["Be", 0.6442, 0.8239, 0.6942], ["O", 0.639, 0.3308, 0.964], ["O", 0.0962, 0.7875, 0.8241], ["O", 0.9677, 0.781, 0.7314], ["O", 0.9095, 0.0933, 0.7456], ["O", 0.5591, 0.5567, 0.9631], ["O", 0.3629, 0.6667, 0.6322], ["O", 0.4837, 0.5061, 0.6326], ["Si", 0.48, 0.6819, 0.7465], ["Si", 0.3362, 0.8376, 0.7702], ["O", 0.9869, 0.0073, 0.6346], ["O", 0.6254, 0.8193, 0.73], ["Si", 0.9311, 0.3713, 0.9428], ["O", 0.9773, 0.985, 0.9672], ["O", 0.453, 0.5922, 0.8189], ["O", 0.4994, 0.9832, 0.9651], ["O", 0.8718, 0.2789, 0.7101], ["Be", 0.4239, 0.2731, 0.7065], ["O", 0.6189, 0.1711, 0.6718], ["Si", 0.2605, 0.7397, 0.8774], ["O", 0.0474, 0.3759, 0.9206], ["Si", 0.0232, 0.1417, 0.7763], ["O", 0.4327, 0.4739, 0.8694], ["O", 0.0471, 0.5152, 0.8166], ["O", 0.9237, 0.5155, 0.7379], ["O", 0.6716, 0.3652, 0.6333], ["O", 0.0021, 0.5147, 0.9655], ["O", 0.352, 0.9784, 0.9256], ["Si", 0.2955, 0.4182, 0.7141], ["O", 0.4522, 0.9682, 0.7494], ["O", 0.8995, 0.2524, 0.8393], ["O", 0.8569, 0.6711, 0.6318], ["O", 0.7712, 0.7551, 0.8168], ["O", 0.9774, 0.1338, 0.686], ["Si", 0.3444, 0.3421, 0.6508], ["O", 0.3505, 0.7149, 0.9616], ["Si", 0.5066, 0.6718, 0.6465], ["Si", 0.4965, 0.1367, 0.7443], ["O", 0.8047, 0.8211, 0.9248], ["O", 0.3591, 0.5857, 0.7224], ["O", 0.6924, 0.9111, 0.7824], ["O", 0.2667, 0.0724, 0.8192], ["O", 0.2051, 0.3378, 0.6312], ["O", 0.1538, 0.3167, 0.9647], ["O", 0.9502, 0.0191, 0.8007], ["Si", 0.9617, 0.9611, 0.9324], ["O", 0.9934, 0.6864, 0.6804], ["O", 0.3478, 0.6705, 0.8612], ["O", 0.5392, 0.6384, 0.9147], ["O", 0.2922, 0.1283, 0.9636], ["O", 0.306, 0.8951, 0.8606], ["Si", 0.9786, 0.8125, 0.6974], ["O", 0.1013, 0.9714, 0.6844], ["O", 0.3525, 0.3402, 0.7989], ["O", 0.6289, 0.4836, 0.8035], ["O", 0.5386, 0.6779, 0.6795], ["O", 0.4334, 0.1748, 0.7729], ["O", 0.0874, 0.6324, 0.8697], ["Be", 0.7333, 0.9409, 0.7514], ["Si", 0.4904, 0.5008, 0.7959], ["Si", 0.0213, 0.6247, 0.8375], ["O", 0.9994, 0.5267, 0.6337], ["Si", 0.4575, 0.4705, 0.9039], ["O", 0.551, 0.9175, 0.9149], ["Si", 0.4045, 0.8589, 0.9364], ["Si", 0.9755, 0.9997, 0.6699], ["O", 0.6575, 0.83, 0.9656], ["Si", 0.1358, 0.2913, 0.9297], ["Si", 0.2616, 0.9205, 0.8278]]}, "structure_after_r2scan": {"lattice_angstrom": [[9.228, 5.328, 0.0], [-9.228, 5.328, 0.0], [0.0, 0.0, 45.881]], "sites_fractional": [["Si", 0.0007, 0.499, 0.5978], ["Si", 0.1657, 0.8304, 0.5973], ["Si", 0.9974, 0.9982, 0.5988], ["Si", 0.1716, 0.3309, 0.5973], ["Si", 0.3365, 0.6647, 0.5966], ["Si", 0.331, 0.1668, 0.5977], ["Si", 0.4978, 0.497, 0.5949], ["Si", 0.6642, 0.8272, 0.5952], ["Si", 0.5025, 0.9955, 0.5976], ["Si", 0.6677, 0.3358, 0.598], ["Si", 0.8362, 0.6648, 0.5965], ["Si", 0.8271, 0.1608, 0.5992], ["C", 0.1687, 0.6646, 0.5838], ["C", 0.3342, 0.999, 0.5857], ["C", 0.1633, 0.1615, 0.5834], ["C", 0.3333, 0.4985, 0.5821], ["C", 0.4999, 0.8311, 0.5822], ["C", 0.4996, 0.3315, 0.5837], ["C", 0.6678, 0.6617, 0.583], ["C", 0.8317, 0.9974, 0.5844], ["C", 0.6658, 0.1673, 0.5843], ["C", 0.8343, 0.4978, 0.5832], ["C", 0.0006, 0.8344, 0.5836], ["C", 0.9994, 0.3295, 0.5864], ["Si", 0.1672, 0.6662, 0.5426], ["Si", 0.3333, 0.9998, 0.5432], ["Si", 0.1655, 0.165, 0.5426], ["Si", 0.3331, 0.4998, 0.5418], ["Si", 0.4997, 0.833, 0.5419], ["Si", 0.5, 0.333, 0.5424], ["Si", 0.667, 0.6654, 0.5419], ["Si", 0.8333, 0.9999, 0.5428], ["Si", 0.6667, 0.1671, 0.5429], ["Si", 0.8334, 0.4993, 0.5424], ["Si", 0.0002, 0.8342, 0.5426], ["Si", 0.9995, 0.3324, 0.5435], ["C", 0.1667, 0.5, 0.5288], ["C", 0.3333, 0.8333, 0.5288], ["C", 0.1667, 1.0, 0.5288], ["C", 0.3333, 0.3333, 0.5288], ["C", 0.5, 0.6667, 0.5288], ["C", 0.5, 0.1667, 0.5288], ["C", 0.6667, 0.5, 0.5288], ["C", 0.8333, 0.8333, 0.5288], ["C", 0.6667, 1.0, 0.5288], ["C", 0.8333, 0.3333, 0.5288], ["C", 0.0, 0.6667, 0.5288], ["C", 0.0, 0.1667, 0.5288], ["Si", 0.1667, 0.5, 0.4875], ["Si", 0.3333, 0.8333, 0.4875], ["Si", 0.1667, 1.0, 0.4875], ["Si", 0.3333, 0.3333, 0.4875], ["Si", 0.5, 0.6667, 0.4875], ["Si", 0.5, 0.1667, 0.4875], ["Si", 0.6667, 0.5, 0.4875], ["Si", 0.8333, 0.8333, 0.4875], ["Si", 0.6667, 1.0, 0.4875], ["Si", 0.8333, 0.3333, 0.4875], ["Si", 0.0, 0.6667, 0.4875], ["Si", 0.0, 0.1667, 0.4875], ["C", 0.1667, 0.6667, 0.4738], ["C", 0.3333, 0.0, 0.4738], ["C", 0.1667, 0.1667, 0.4738], ["C", 0.3333, 0.5, 0.4738], ["C", 0.5, 0.8333, 0.4738], ["C", 0.5, 0.3333, 0.4738], ["C", 0.6667, 0.6667, 0.4738], ["C", 0.8333, 0.0, 0.4738], ["C", 0.6667, 0.1667, 0.4738], ["C", 0.8333, 0.5, 0.4738], ["C", 0.0, 0.8333, 0.4738], ["C", 0.0, 0.3333, 0.4738], ["Si", 0.1667, 0.6667, 0.4326], ["Si", 0.3333, 0.0, 0.4326], ["Si", 0.1667, 0.1667, 0.4326], ["Si", 0.3333, 0.5, 0.4326], ["Si", 0.5, 0.8333, 0.4326], ["Si", 0.5, 0.3333, 0.4326], ["Si", 0.6667, 0.6667, 0.4326], ["Si", 0.8333, 0.0, 0.4326], ["Si", 0.6667, 0.1667, 0.4326], ["Si", 0.8333, 0.5, 0.4326], ["Si", 0.0, 0.8333, 0.4326], ["Si", 0.0, 0.3333, 0.4326], ["C", 1.0, 0.5, 0.419], ["C", 0.1667, 0.8333, 0.419], ["C", 0.0, 0.0, 0.419], ["C", 0.1667, 0.3333, 0.419], ["C", 0.3333, 0.6667, 0.419], ["C", 0.3333, 0.1667, 0.419], ["C", 0.5, 0.5, 0.419], ["C", 0.6667, 0.8333, 0.419], ["C", 0.5, 1.0, 0.419], ["C", 0.6667, 0.3333, 0.419], ["C", 0.8333, 0.6667, 0.419], ["C", 0.8333, 0.1667, 0.419], ["Si", 1.0, 0.5, 0.3778], ["Si", 0.1667, 0.8333, 0.3778], ["Si", 0.0, 0.0, 0.3778], ["Si", 0.1667, 0.3333, 0.3778], ["Si", 0.3333, 0.6667, 0.3778], ["Si", 0.3333, 0.1667, 0.3778], ["Si", 0.5, 0.5, 0.3778], ["Si", 0.6667, 0.8333, 0.3778], ["Si", 0.5, 1.0, 0.3778], ["Si", 0.6667, 0.3333, 0.3778], ["Si", 0.8333, 0.6667, 0.3778], ["Si", 0.8333, 0.1667, 0.3778], ["C", 0.1667, 0.6667, 0.364], ["C", 0.3333, 0.0, 0.364], ["C", 0.1667, 0.1667, 0.364], ["C", 0.3333, 0.5, 0.364], ["C", 0.5, 0.8333, 0.364], ["C", 0.5, 0.3333, 0.364], ["C", 0.6667, 0.6667, 0.364], ["C", 0.8333, 0.0, 0.364], ["C", 0.6667, 0.1667, 0.364], ["C", 0.8333, 0.5, 0.364], ["C", 0.0, 0.8333, 0.364], ["C", 0.0, 0.3333, 0.364], ["H", 0.1667, 0.6667, 0.3407], ["H", 0.3333, 0.0, 0.3407], ["H", 0.1667, 0.1667, 0.3407], ["H", 0.3333, 0.5, 0.3407], ["H", 0.5, 0.8333, 0.3407], ["H", 0.5, 0.3333, 0.3407], ["H", 0.6667, 0.6667, 0.3407], ["H", 0.8333, 0.0, 0.3407], ["H", 0.6667, 0.1667, 0.3407], ["H", 0.8333, 0.5, 0.3407], ["H", 0.0, 0.8333, 0.3407], ["H", 0.0, 0.3333, 0.3407], ["Si", 0.0026, 0.5045, 0.0028], ["Si", 0.1665, 0.8362, 0.0021], ["Si", 0.9947, 0.999, 0.0016], ["Si", 0.1682, 0.3335, 0.9999], ["Si", 0.3382, 0.6784, 0.9972], ["Si", 0.3253, 0.1599, 0.9989], ["Si", 0.5108, 0.5124, 0.9979], ["Si", 0.6648, 0.8354, 0.001], ["Si", 0.4994, 0.9966, 0.9996], ["Si", 0.6583, 0.3309, 0.9997], ["Si", 0.8365, 0.6682, 0.0008], ["Si", 0.8343, 0.1778, 0.9991], ["C", 0.1688, 0.6699, 0.0138], ["C", 0.335, 0.0018, 0.0142], ["C", 0.1645, 0.1664, 0.0138], ["C", 0.3368, 0.506, 0.0104], ["C", 0.5003, 0.8341, 0.0148], ["C", 0.4939, 0.3348, 0.0117], ["C", 0.6723, 0.6721, 0.0145], ["C", 0.8308, 0.007, 0.0129], ["C", 0.6648, 0.1683, 0.0128], ["C", 0.8303, 0.4973, 0.0138], ["C", 0.9995, 0.8348, 0.0149], ["C", 0.0032, 0.3374, 0.0138], ["Si", 0.168, 0.6674, 0.055], ["Si", 0.334, 0.0006, 0.0549], ["Si", 0.1667, 0.1665, 0.0548], ["Si", 0.3346, 0.5018, 0.0535], ["Si", 0.4995, 0.8329, 0.055], ["Si", 0.4981, 0.3334, 0.054], ["Si", 0.6676, 0.6675, 0.055], ["Si", 0.8323, 0.0017, 0.0546], ["Si", 0.6662, 0.1665, 0.0544], ["Si", 0.8321, 0.499, 0.055], ["Si", 0.9996, 0.8334, 0.0554], ["Si", 0.0004, 0.3335, 0.055], ["C", 0.1667, 0.5, 0.0685], ["C", 0.3333, 0.8333, 0.0685], ["C", 0.1667, 1.0, 0.0685], ["C", 0.3333, 0.3333, 0.0685], ["C", 0.5, 0.6667, 0.0685], ["C", 0.5, 0.1667, 0.0685], ["C", 0.6667, 0.5, 0.0685], ["C", 0.8333, 0.8333, 0.0685], ["C", 0.6667, 1.0, 0.0685], ["C", 0.8333, 0.3333, 0.0685], ["C", 0.0, 0.6667, 0.0685], ["C", 0.0, 0.1667, 0.0685], ["Si", 0.1667, 0.5, 0.1098], ["Si", 0.3333, 0.8333, 0.1098], ["Si", 0.1667, 1.0, 0.1098], ["Si", 0.3333, 0.3333, 0.1098], ["Si", 0.5, 0.6667, 0.1098], ["Si", 0.5, 0.1667, 0.1098], ["Si", 0.6667, 0.5, 0.1098], ["Si", 0.8333, 0.8333, 0.1098], ["Si", 0.6667, 1.0, 0.1098], ["Si", 0.8333, 0.3333, 0.1098], ["Si", 0.0, 0.6667, 0.1098], ["Si", 0.0, 0.1667, 0.1098], ["C", 0.1667, 0.6667, 0.1235], ["C", 0.3333, 0.0, 0.1235], ["C", 0.1667, 0.1667, 0.1235], ["C", 0.3333, 0.5, 0.1235], ["C", 0.5, 0.8333, 0.1235], ["C", 0.5, 0.3333, 0.1235], ["C", 0.6667, 0.6667, 0.1235], ["C", 0.8333, 0.0, 0.1235], ["C", 0.6667, 0.1667, 0.1235], ["C", 0.8333, 0.5, 0.1235], ["C", 0.0, 0.8333, 0.1235], ["C", 0.0, 0.3333, 0.1235], ["Si", 0.1667, 0.6667, 0.1646], ["Si", 0.3333, 0.0, 0.1646], ["Si", 0.1667, 0.1667, 0.1646], ["Si", 0.3333, 0.5, 0.1646], ["Si", 0.5, 0.8333, 0.1646], ["Si", 0.5, 0.3333, 0.1646], ["Si", 0.6667, 0.6667, 0.1646], ["Si", 0.8333, 0.0, 0.1646], ["Si", 0.6667, 0.1667, 0.1646], ["Si", 0.8333, 0.5, 0.1646], ["Si", 0.0, 0.8333, 0.1646], ["Si", 0.0, 0.3333, 0.1646], ["C", 1.0, 0.5, 0.1782], ["C", 0.1667, 0.8333, 0.1782], ["C", 0.0, 0.0, 0.1782], ["C", 0.1667, 0.3333, 0.1782], ["C", 0.3333, 0.6667, 0.1782], ["C", 0.3333, 0.1667, 0.1782], ["C", 0.5, 0.5, 0.1782], ["C", 0.6667, 0.8333, 0.1782], ["C", 0.5, 1.0, 0.1782], ["C", 0.6667, 0.3333, 0.1782], ["C", 0.8333, 0.6667, 0.1782], ["C", 0.8333, 0.1667, 0.1782], ["Si", 1.0, 0.5, 0.2195], ["Si", 0.1667, 0.8333, 0.2195], ["Si", 0.0, 0.0, 0.2195], ["Si", 0.1667, 0.3333, 0.2195], ["Si", 0.3333, 0.6667, 0.2195], ["Si", 0.3333, 0.1667, 0.2195], ["Si", 0.5, 0.5, 0.2195], ["Si", 0.6667, 0.8333, 0.2195], ["Si", 0.5, 1.0, 0.2195], ["Si", 0.6667, 0.3333, 0.2195], ["Si", 0.8333, 0.6667, 0.2195], ["Si", 0.8333, 0.1667, 0.2195], ["C", 0.1667, 0.6667, 0.2333], ["C", 0.3333, 0.0, 0.2333], ["C", 0.1667, 0.1667, 0.2333], ["C", 0.3333, 0.5, 0.2333], ["C", 0.5, 0.8333, 0.2333], ["C", 0.5, 0.3333, 0.2333], ["C", 0.6667, 0.6667, 0.2333], ["C", 0.8333, 0.0, 0.2333], ["C", 0.6667, 0.1667, 0.2333], ["C", 0.8333, 0.5, 0.2333], ["C", 0.0, 0.8333, 0.2333], ["C", 0.0, 0.3333, 0.2333], ["H", 0.1667, 0.6667, 0.2566], ["H", 0.3333, 0.0, 0.2566], ["H", 0.1667, 0.1667, 0.2566], ["H", 0.3333, 0.5, 0.2566], ["H", 0.5, 0.8333, 0.2566], ["H", 0.5, 0.3333, 0.2566], ["H", 0.6667, 0.6667, 0.2566], ["H", 0.8333, 0.0, 0.2566], ["H", 0.6667, 0.1667, 0.2566], ["H", 0.8333, 0.5, 0.2566], ["H", 0.0, 0.8333, 0.2566], ["H", 0.0, 0.3333, 0.2566], ["O", 0.8006, 0.1399, 0.6345], ["O", 0.3895, 0.7034, 0.769], ["O", 0.8481, 0.8297, 0.6849], ["Si", 0.6301, 0.3164, 0.6677], ["O", 0.0905, 0.9291, 0.9224], ["O", 0.8341, 0.4401, 0.9275], ["Si", 0.0003, 0.6656, 0.6456], ["Si", 0.6487, 0.3296, 0.9293], ["O", 0.7394, 0.4112, 0.6944], ["Si", 0.6547, 0.0526, 0.6556], ["O", 0.1619, 0.1118, 0.7692], ["O", 0.8458, 0.6571, 0.9652], ["Si", 0.7739, 0.0928, 0.8558], ["Si", 0.7952, 0.3552, 0.7224], ["O", 0.1633, 0.8363, 0.9667], ["O", 0.6645, 0.2399, 0.7431], ["O", 0.8518, 0.5538, 0.8376], ["Si", 0.6484, 0.7057, 0.9422], ["Si", 0.046, 0.3455, 0.8219], ["Si", 0.7891, 0.6023, 0.8103], ["O", 0.3344, 0.1933, 0.6329], ["O", 0.5317, 0.568, 0.7651], ["O", 0.6148, 0.0786, 0.8629], ["Be", 0.9081, 0.5782, 0.9502], ["O", 0.8937, 0.6418, 0.7821], ["Si", 0.7803, 0.889, 0.8106], ["O", 0.5599, 0.3913, 0.9127], ["O", 0.1273, 0.3103, 0.7277], ["O", 0.6691, 0.9529, 0.6791], ["O", 0.0274, 0.124, 0.9206], ["O", 0.1631, 0.7369, 0.7601], ["Si", 0.2271, 0.973, 0.9438], ["O", 0.2798, 0.3681, 0.6799], ["Si", 0.9692, 0.1935, 0.7169], ["O", 0.2957, 0.3618, 0.9171], ["O", 0.6459, 0.7945, 0.6302], ["O", 0.2851, 0.7263, 0.9118], ["O", 0.4223, 0.1198, 0.7132], ["O", 0.1441, 0.8078, 0.6327], ["O", 0.1887, 0.3819, 0.8409], ["O", 0.3554, 0.8771, 0.8028], ["O", 0.5177, 0.9806, 0.6324], ["O", 0.3851, 0.3325, 0.728], ["O", 0.8476, 0.2227, 0.963], ["O", 0.0447, 0.2747, 0.7901], ["Si", 0.3033, 0.1558, 0.7901], ["Si", 0.9899, 0.6585, 0.754], ["Si", 0.3523, 0.5158, 0.8477], ["O", 0.4817, 0.324, 0.6738], ["O", 0.744, 0.947, 0.8399], ["O", 0.8036, 0.0905, 0.8911], ["Si", 0.6374, 0.0578, 0.8981], ["O", 0.635, 0.1879, 0.9156], ["Be", 0.633, 0.8125, 0.6945], ["O", 0.6364, 0.3229, 0.9642], ["O", 0.098, 0.7689, 0.8242], ["O", 0.9689, 0.7673, 0.7316], ["O", 0.9065, 0.0745, 0.7463], ["O", 0.557, 0.5515, 0.9632], ["O", 0.3615, 0.6617, 0.6322], ["O", 0.4832, 0.5002, 0.633], ["Si", 0.4796, 0.6631, 0.7467], ["Si", 0.3349, 0.818, 0.7699], ["O", 0.9884, 0.0001, 0.635], ["O", 0.6229, 0.8026, 0.7302], ["Si", 0.9295, 0.3667, 0.9429], ["O", 0.975, 0.9813, 0.967], ["O", 0.4508, 0.5722, 0.8187], ["O", 0.4966, 0.9787, 0.9651], ["O", 0.872, 0.2652, 0.7115], ["Be", 0.42, 0.2531, 0.7058], ["O", 0.6238, 0.1657, 0.6725], ["Si", 0.2615, 0.7237, 0.8774], ["O", 0.0454, 0.372, 0.9205], ["Si", 0.0205, 0.1226, 0.777], ["O", 0.4336, 0.458, 0.8694], ["O", 0.0473, 0.4968, 0.817], ["O", 0.9177, 0.4983, 0.7393], ["O", 0.6727, 0.3583, 0.6335], ["O", 0.0001, 0.5107, 0.9655], ["O", 0.3487, 0.9689, 0.9252], ["Si", 0.293, 0.3972, 0.7149], ["O", 0.4491, 0.9473, 0.7487], ["O", 0.8993, 0.234, 0.8395], ["O", 0.8579, 0.6665, 0.632], ["O", 0.7716, 0.7388, 0.8188], ["O", 0.9732, 0.1181, 0.6868], ["Si", 0.344, 0.3347, 0.6507], ["O", 0.3486, 0.7105, 0.9621], ["Si", 0.5041, 0.6656, 0.6464], ["Si", 0.4909, 0.1153, 0.7433], ["O", 0.8044, 0.818, 0.9248], ["O", 0.3588, 0.5653, 0.7228], ["O", 0.6906, 0.8881, 0.7827], ["O", 0.2671, 0.0537, 0.8193], ["O", 0.2069, 0.335, 0.6314], ["O", 0.1534, 0.3162, 0.9648], ["O", 0.947, 0.0033, 0.8019], ["Si", 0.9615, 0.9582, 0.9323], ["O", 0.9955, 0.6762, 0.6804], ["O", 0.3458, 0.6505, 0.8616], ["O", 0.5431, 0.6296, 0.9143], ["O", 0.2923, 0.1239, 0.9634], ["O", 0.3088, 0.8782, 0.8603], ["Si", 0.9802, 0.801, 0.6976], ["O", 0.1028, 0.9615, 0.6851], ["O", 0.3538, 0.3207, 0.7984], ["O", 0.6301, 0.4679, 0.8041], ["O", 0.5326, 0.6678, 0.6795], ["O", 0.4284, 0.1509, 0.7723], ["O", 0.0879, 0.6162, 0.8701], ["Be", 0.7321, 0.9219, 0.7518], ["Si", 0.4905, 0.4818, 0.7958], ["Si", 0.0224, 0.607, 0.8378], ["O", 0.0003, 0.5218, 0.6335], ["Si", 0.4576, 0.4611, 0.904], ["O", 0.5508, 0.9088, 0.9157], ["Si", 0.4031, 0.8516, 0.9366], ["Si", 0.9759, 0.9873, 0.6701], ["O", 0.6544, 0.8234, 0.9655], ["Si", 0.1353, 0.2891, 0.9299], ["Si", 0.2629, 0.9024, 0.8276]]}, "definitions": "The barrier for holes is the channel's valence edge less the insulator's, and that for electrons is the insulator's conduction edge less the channel's. By our own rule, the glass's valence edge passes over one filled level for every 20 anions, which in oxides usually puts it 0.2 to 0.7 eV under the highest, and with nitrogen can put it further. Its conduction edge passes over up to as many empty levels that are spread over fewer than ten atoms.", "run_times": ["r²SCAN and HSE06 on the channel's crystal (8 atoms): 8 s on 16 vCPUs (Intel Xeon).", "melt, quench and vibrations of the glass with PET-MAD, 6 runs (116 atoms): 2,391 to 2,605 s each on 4 vCPUs (AMD EPYC).", "r²SCAN relaxation of the glass in the DFT code, 6 runs (116 atoms): 122 to 390 s each on 16 vCPUs (AMD EPYC, Intel Xeon).", "levels of the glass in the DFT code, once with HSE06 and twice with dielectric-dependent PBE0, 6 runs (116 atoms): 245 to 318 s each on 16 vCPUs (AMD EPYC, Intel Xeon).", "melt and quench of the insulator on the channel with PET-MAD, 10 runs (290 atoms): 1,322 to 1,901 s each on 16 vCPUs (AMD EPYC).", "r²SCAN relaxation of the stack in the DFT code, 10 runs (386 atoms): 154 to 470 s each on 16 vCPUs (Intel Xeon)."]}